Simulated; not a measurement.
{"formula": "EuZnPH", "space_group": "P6_3mc", "property": "relaxed structure and formation energy", "method": {"name": "r²SCAN", "program": "dft", "known_error": "On compounds other than oxides and halides in our tests, it missed measured formation enthalpies by 0.06 eV per atom and volumes by 1.6% on average. Its competing phases and elements may have used any of our builds. Put on one zero, their energies agreed within 0.13 meV per atom in nine of ten, but about one magnetic run in fifty ended in another state."}, "notes": ["A learned potential took the relaxation's first steps, and DFT finished it. No distortion of lower symmetry was looked for, except any that an order of spins or orbitals brings, so the crystal may be unstable against one.", "The hull is built from a list of measured and predicted phases of these elements, in the same method. Most of those were relaxed by a learned potential and then loosely by DFT, which in a few left the potential's cell as it was.", "The states at the Fermi level are averaged over about 0.1 eV.", "The formation energy leaves out zero-point energy, which matters with so much hydrogen.", "Our list of phases has no other structure of this formula, so none was compared.", "r²SCAN can make the volume of a compound of divalent Eu 5% too small.", "r²SCAN can choose the wrong magnetic order in a metal."], "caution": "Some of these results are doubtful; see the notes after them.", "structure": {"cell": {"a": 4.064, "c": 9.766}, "sites": [["Eu", "2b", "1/3", "2/3", 0], ["Zn", "2a", 0, 0, 0.2481], ["P", "2b", "1/3", "2/3", 0.3107], ["H", "2a", 0, 0, 0.0739]], "relaxed_in": "r²SCAN", "before_relaxation": {"source": "a guess, made by putting other elements into another crystal's structure, and relaxing or resizing it with learned potentials", "space_group": "P6_3mc", "cell": {"a": 4.048, "c": 9.737}, "sites": [["Eu", "2b", "1/3", "2/3", 0], ["Zn", "2a", 0, 0, 0.2476], ["P", "2b", "1/3", "2/3", 0.3096], ["H", "2a", 0, 0, 0.0725]]}}, "values": {"formation_energy_eV_per_atom": -0.863, "energy_above_hull_meV_per_atom": 0, "cohesive_energy_eV_per_atom": 3.21, "band_gap_eV": 0.0, "states_at_fermi_level_per_eV_per_atom": 0.2, "unenhanced_sommerfeld_coefficient_mJ_per_K2_per_mol_of_atoms": 0.47, "density_g_per_cm3": 5.93, "volume_Å3_per_atom": 17.46, "magnetic_order": "ferromagnetic", "kind_of_order_is_decided_in_this_method": true, "net_moment_μB_per_formula_unit": 6.99, "dimensions_of_bonding": 3, "is_polar": true, "nearest_neighbours_Å": {"Zn–H": 1.7, "Zn–P": 2.42, "Eu–H": 2.46}, "neighbours": {"Eu": "3 H at 2.46 Å and 4 P (3 at 2.99 and 1 at 3.03 Å)", "Zn": "1 H at 1.70 Å and 3 P at 2.42 Å [ZnHP₃ tetrahedron, angles 105 to 114°]", "P": "3 Zn at 2.42 Å and 4 Eu (3 at 2.99 and 1 at 3.03 Å)", "H": "1 Zn at 1.70 Å and 3 Eu at 2.46 Å"}, "shortest_distances_of_other_pairs_Å": {"Eu–Zn": 3.37}, "lowest_mixture_of_other_formulas": [{"formula": "EuZn2P2", "space_group": "P-3m1", "share_of_atoms": 0.625, "formation_energy_eV_per_atom": -0.864, "structure_is_from": "the Materials Project"}, {"formula": "EuH2", "space_group": "Pnma", "share_of_atoms": 0.375, "formation_energy_eV_per_atom": -0.683, "structure_is_from": "the Materials Project"}], "energy_above_that_mixture_meV_per_atom": -68}, "notes_on_the_results": {"notes": ["Through its 4 P and 3 H, Eu shares edges with 6 Eu and 6 Zn, and corners with 6 Eu and 3 Zn. Through its 3 P and 1 H, Zn shares edges with 6 Eu, and corners with 3 Eu and 6 Zn (Zn–P–Zn 114°).", "The formation energy is relative to distorted bcc Eu (antiferromagnetic in r²SCAN), hcp Zn, black P (measured enthalpies usually start from red P or else from white P, which lies higher) and H₂ molecules.", "The relaxed crystal is itself among the listed phases, one built by analogy with a form of SrZnPH.", "It has no gap, as the valence and conduction bands overlap, by at least 0.24 eV. r²SCAN puts europium's filled 4f states too high, which often closes a gap, and then makes its magnetic order unreliable. In that functional the crystal's electrons nearly fill whole bands, so the real one may well be a semiconductor."]}, "run_times": {"relaxation_and_ground_state": ["The learned potential PET-OMat, first guess at the structure, which DFT may not use (8 atoms): 10 s on 4 vCPUs (AMD EPYC).", "r²SCAN single point, 6 runs (8 atoms, spin-polarised): from 13 s (108 k-points) to 37 s (864 k-points) on 4 vCPUs (Intel Xeon), summing to 2.6 min.", "r²SCAN single point, 7 runs (spin-polarised): from 21 s (16 atoms, 200 k-points, light settings) to 2.2 min (32 atoms, 144 k-points, light settings) on 16 vCPUs (Intel Xeon), summing to 6.0 min.", "r²SCAN relaxation (8 atoms, 324 k-points, spin-polarised, 5 steps): 23 s on 16 vCPUs (Intel Xeon).", "r²SCAN single point with band energies, 2 runs (8 atoms, 864 k-points, spin-polarised): 38 s (bands at 138 k-points) and 52 s (bands at 415 k-points) on 16 vCPUs (Intel Xeon).", "r²SCAN single point with band energies, 3 runs (8 atoms, 864 k-points, spin-polarised): from 40 s (bands at 16 k-points) to 84 s (bands at 10 k-points) on 4 vCPUs (Intel Xeon), summing to 2.9 min.", "Together these used 2.5 vCPU-hours."]}}